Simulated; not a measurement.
{"formula": "LaTmO3", "space_group": "Pnma", "property": "lattice thermal conductivity", "of": {"temperature_K": 600}, "method": {"name": "the phonons' Boltzmann equation with three-phonon, four-phonon and isotope scattering, and wave-like tunnelling between branches, on forces from r²SCAN", "program": "Our DFT code, phono3py 4.13 and FourPhonon 1.3, with our own scripts for the force constants", "known_error": "In our tests near 300 K, some in PBEsol, crystals that were too anharmonic for this method or had imaginary modes came out at 0.3 to 4 times the measured value."}, "notes": ["The crystal is taken as perfectly ordered, and any mixing of its elements on one kind of site, as in a solid solution, would usually lower the conductivity, and greatly if their masses differ widely.", "An element's sites are numbered in the order in which the structure lists them.", "Wavevectors q are in the reciprocal axes of the conventional cell.", "Our tests of these vibrations against measurement had no crystal with a partly filled 4f shell in the core.", "The remaining notes are on the crystal's structure and ground state.", "Tm is calculated as trivalent, with its 4f electrons held in the core, so their moment and levels are left out. Its PAW file is pslibrary's, regenerated with an added f projector that was set by agreement with VASP.", "Tm's empty 4f level may really lie below the conduction band, and narrow the gap.", "The gap in r²SCAN is usually too narrow, unless a real 4f level lies inside it."], "caution": "Some of these results are doubtful; see the notes after them.", "structure": {"cell": {"a": 6.017, "b": 8.394, "c": 5.828}, "sites": [["La", "4c", 0.0487, 0.25, 0.4854], ["Tm", "4a", 0, 0, 0], ["O", "4c", 0.4485, 0.25, 0.6212], ["O", "8d", 0.196, 0.5645, 0.6944]], "relaxed_in": "r²SCAN", "starting_structure": "a calculated one from the Materials Project"}, "values": {"conductivity_W_per_m_K": null}, "ground_state": {"method": "r²SCAN", "program": "our DFT code", "energy_above_hull_meV_per_atom": 0, "magnetic_order_without_4f_moments": "none"}, "notes_on_the_results": {"notes": ["The conductivity isn't settled, since at 600 K the calculated widths of its phonons are on average 10.2% of their frequencies, and we trust this perturbation theory only up to 8%. The fitted force constants give no imaginary phonon.", "The solution itself came to 1.58 W/(m K), as a mean over directions. That and the figures below may be far off, and count as no values. In our tests, crystals that were too anharmonic mostly came out at 0.4 to 0.9 times their measured conductivities, but CuI at 4 times. The force constants were fitted to the forces in 70 randomly displaced supercells, with Born charges found by perturbation theory in our DFT code with r²SCAN.", "By direction, the solution came to 1.57 W/(m K) along a, 1.54 along b and 1.61 along c.", "The heat capacity is 2.68 MJ/(m³ K). In displacements as large as classical thermal motion's, the cubic forces are 21% of the harmonic ones. The strongest bonds set that figure, which says little of a loosely held atom. Over all the modes, most of which carry little heat, the phonons' widths are on average 10.2% of their frequencies. Four-phonon collisions make 28% of the scattering of those that carry the heat.", "Half of the heat is carried by phonons below 46 cm⁻¹, and nine tenths below 274, in a spectrum that reaches 635. Half is carried by free paths of over 16 nm, in modes that hold 0.32% of the heat capacity. Half is carried by phonons that are faster than 2.7 km/s, and half by those that live longer than 4.7 ps. These medians follow whichever modes still carry the heat, so more scattering can raise them.", "By frequency, in steps of 50 cm⁻¹ from zero, the shares of the heat are 53, 21, 8, 4, 2, 3, 2 and 2%, with 4% above 400. By branch, counted from the lowest at each wavevector, the first 6 carry 23, 20, 26, 1, 0 and 1%, and the other 54 together 29%.", "These are the 8 modes with the largest shares of the heat on this mesh of 315 wavevectors, each with its number of equivalent wavevectors, its frequency, speed and lifetime, and their joint share: branch 3 at q = (1/7, 0, 0), ×2, 45 cm⁻¹, 5.5 km/s, 13 ps, 7.2%; branch 1 at q = (0, 0, 1/9), ×2, 19 cm⁻¹, 3.0 km/s, 50 ps, 5.9%; branch 1 at q = (0, 1/5, 0), ×2, 24 cm⁻¹, 2.9 km/s, 28 ps, 4.6%; branch 3 at q = (0, 0, 1/9), ×2, 36 cm⁻¹, 5.5 km/s, 10 ps, 4.2%; branch 3 at q = (1/7, 1/5, 0), ×4, 62 cm⁻¹, 5.2 km/s, 5.0 ps, 4.0%; branch 3 at q = (0, 1/5, 0), ×2, 41 cm⁻¹, 4.8 km/s, 6.8 ps, 2.9%; branch 2 at q = (0, 1/5, 0), ×2, 25 cm⁻¹, 3.1 km/s, 15 ps, 2.7%; branch 3 at q = (0, 1/5, 1/9), ×4, 55 cm⁻¹, 5.0 km/s, 3.6 ps, 2.7%. The modes nearest Γ also stand for the longer waves that the mesh misses, so their shares, and those of the lowest frequencies, depend on the mesh. The four-phonon rates are sampled at random, so the lifetime and share of a mode that is scattered mostly that way can be far off.", "It would be 31% higher without four-phonon scattering, the same with one isotope of each element, and the same by relaxation times. Tunnelling between modes gives 39% of it, or 0.61 W/(m K), which is left out of the shares of the heat above. Our own correction for the longest sound waves, which phono3py's mesh samples poorly, gives 12% of the conductivity. In grains of 100 nm, whose walls scatter every phonon, it is 1.37 W/(m K), or 87% as much. That includes 0.61 W/(m K) of tunnelling, which was calculated again with the walls' scattering added to the modes' widths. Of the heat in those grains, tunnelling aside, half is carried below 57 cm⁻¹ and nine tenths below 311, and the lowest three branches carry 60%. With tunnelling, the conductivity within such a grain is 1.37 W/(m K) along a, 1.36 along b and 1.39 along c. Tunnelling isn't calculated again for the mean values without four-phonon scattering and with one isotope of each element, but is held at 0.61 W/(m K).", "By the fitted force constants, the lowest optical mode at Γ is 77 cm⁻¹, with 44% of its kinetic energy on Tm, 31% on La and 25% on O (25% on O2); and the lowest mode of the waves that double the cell, at q = (1/2, 0, 1/2), is 37 cm⁻¹, moving the atoms mostly along b, with 56% of its kinetic energy on La, 23% on Tm and 21% on O (20% on O2). Under 40 cm⁻¹ the fit can be off by tens of cm⁻¹, and can hide a weak instability. A mode can be low because its atoms are heavy, so these shares needn't show which atom is held most loosely.", "At 600 K its phonons are strongly damped. Heat then also shifts their frequencies, which is left out, and can change the value by a third or more. The 4f levels of Tm, which scatter phonons and hold heat in a real crystal, are left out.", "A separate calculation of its harmonic spectrum, by frozen waves, found no imaginary mode at its own wavevectors.", "The remaining notes are on the crystal's structure and ground state.", "Learned potentials relaxed some other structures of this formula and put them higher, and DFT didn't calculate them, so one may still be lower."]}, "run_times": {"this_property": ["Drawing of randomly displaced supercells: 2 s on 4 vCPUs (Intel Xeon).", "Our DFT code, r²SCAN single point, 67 runs: from 15 s (60 atoms, 4 k-points) to 7.3 min (100 atoms, 6 k-points) on 4 vCPUs, summing to 60 min.", "Our DFT code, r²SCAN single point, 7 runs: from 11 s (80 atoms, 3 k-points) to 38 s (100 atoms, 6 k-points) on 16 vCPUs, summing to 2.4 min.", "Our DFT code, r²SCAN DFPT permittivity and Born charges with their ground state (20 atoms, 36 k-points, 144-point k-mesh for the field's response in a reduced basis): 9.3 min on 4 vCPUs (Intel Xeon Platinum 8488C).", "phono3py and FourPhonon, phonon Boltzmann transport with three-phonon scattering and randomly sampled four-phonon processes, after a fit of force constants to given forces (20 atoms, 315 three-phonon q-points): 5.2 min on 16 vCPUs (Intel Xeon).", "Together these used 6.6 vCPU-hours."]}}